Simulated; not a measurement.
{"material": "P6₃/mmc Hf(0001) on Fd-3m YIr₂(111)", "family": "joints between two conductors", "design": {"substrate": "YIr2", "film": "Hf", "fit": 1}, "method": "One abrupt interface between two stoichiometric slabs in vacuum, at 0 K, with the film strained to the substrate. Each crystal was relaxed beforehand in r²SCAN+rVV10 in VASP. The learned potential PET-MAD ranked its faces and endings, and with D3 chose the arrangement, and but for a ferromagnet set the film's thinning and inner displacements and each slab's far face, which DFT holds as they are. r²SCAN+rVV10 in our DFT code (PAW, 480 eV, dipole correction) relaxed up to 6 Å on each side of the interface, and the same atoms of each slab alone, for up to three pairs of endings. The values are those of the pair with the highest work of separation less what its two cuts cost in the potential.", "check_against_measurements": {"summary": "The works were compared with published values for 30 pairs. The 6 pairs of solid elements, whose values rest on estimated surface energies, were 0.27 J/m² off (root mean square), but the 24 of a metal on a carbide, nitride or boride, mostly measured as liquid drops and then raised by 28% (the median by which the solid metals' calculated surface energies exceed their liquids' measured surface tensions), were 1.3 J/m² too high on average, and their differences hardly beat predicting none (1.15 against 1.26 J/m²). The work functions of 41 faces, nearly all of elements, were 0.31 eV off, and 0.11 eV too low on average. Works between other compounds, and the distance, are unchecked. About a fifth of the library was added after this comparison: most of its magnets, ordered alloys and semimetals, every crystal of over 24 atoms, and those with Pr, Nd or a noble gas.", "properties": {"work of separation": {"bar": "missed, with an error in a change of 1.18 J/m², against a bar of 0.45 and 1.44 for predicting no change", "least_change_taken_as_resolved": "1.45 J/m²"}, "contact potential": {"bar": "missed, with an error in a change of 0.41 eV, against a bar of 0.30 and 0.82 for predicting no change", "least_change_taken_as_resolved": "0.45 eV"}}}, "known_limit": "Where a line on other endings gives only their values, their warnings weren't printed. Such an ending may have a field, charge in its bands, next to no gap or rearranged atoms, as about half of those in a test of junctions did.", "warnings": ["Nothing tests whether the two crystals would react, or whether this interface could be grown. Other faces, endings or oxygen contents can give very different values."], "substrate": {"formula": "YIr2", "space_group": "Fd-3m", "lattice_lengths_A": [7.514, 7.514, 7.514], "face": "(111)", "cells_in_the_ending": 1, "outer_planes_before_relaxing": "Ir, Y at 0.5 Å, Ir₃ at 2.2 Å", "bare_work_function_eV": 3.52}, "film": {"formula": "Hf", "space_group": "P6_3/mmc", "lattice_lengths_A": [3.183, 3.183, 5.022], "face": "(0001)", "cells_in_the_ending": 1, "outer_planes_before_relaxing": "Hf, Hf at 2.5 Å", "bare_work_function_eV": 4.75}, "fit": "3 cells of Hf(0001) on 1 of YIr₂(111), with [01-10] along [10-1], in 24.4 Å² and 33 atoms; the film is strained by −3.6% and −3.6% in the plane and +1.4% along its normal", "values": {"work_of_separation_J_per_m2": 4.19, "shortest_distance_across_A": 2.66, "contact_potential_eV": 1.23}, "standard_errors": {}, "definitions": {"work_of_separation_J_per_m2": "The energy to part the interface into two relaxed slabs, with the film still strained.", "shortest_distance_across_A": "The shortest distance between an atom of the substrate and one of the film.", "contact_potential_eV": "The film's work function less the substrate's, on the bare faces that join."}, "search": ["the learned potential PET-MAD, with D3's dispersion, relaxed 30 placings of 3 pairs of endings, and has a work of separation of 4.37 J/m² for this one", "YIr₂ ends, before relaxing and in one cell of its face, in Ir, Y at 0.5 Å, Ir₃ at 2.2 Å", "Hf ends, before relaxing and in one cell of its face, in Hf, Hf at 2.5 Å"], "other_endings": ["in the same DFT with YIr₂ ending in Y, Ir at 0.5 Å, Y at 1.1 Å, Ir₃ at 2.7 Å, which ranks 0.63 J/m² behind: contact potential +0.90 eV and work of separation 3.69 J/m²", "in the same DFT with YIr₂ ending in Y, Ir₃ at 1.6 Å, which ranks 1.33 J/m² behind: contact potential +2.46 eV and work of separation 2.85 J/m²"], "bonding": "shortest distance across 2.66 Å (Hf–Ir, the film's atom first); contacts within 1.17 times their covalent radii and 0.7 Å of both atoms' shortest: Hf–Ir 12.3 per nm² at 2.66–2.67 Å, Hf–Y 12.3 per nm² at 3.32–3.33 Å", "structure": {"cell_A": [[5.313, 0.0, 0.0], [-2.656, 4.601, 0.0], [0.0, 0.0, 38.4]], "symbols": "Y Ir Ir Ir Y Ir Y Ir Ir Ir Y Ir Y Ir Ir Ir Y Ir Hf Hf Hf Hf Hf Hf Hf Hf Hf Hf Hf Hf Hf Hf Hf", "substrate_atoms": 18, "positions_from_the_learned_potential_A": [[0.01, 3.06, 6.94], [4.02, 0.75, 8.35], [1.31, 0.74, 8.35], [2.66, 3.1, 8.35], [0.0, 3.07, 10.08], [2.66, 1.53, 10.47], [-2.66, 4.6, 11.06], [1.33, 2.3, 12.67], [-1.33, 2.3, 12.67], [2.66, 0.0, 12.67], [-0.0, 0.0, 14.33], [-0.0, 3.07, 14.84], [2.65, 1.54, 15.33], [-1.34, 3.82, 16.99], [1.32, 3.85, 16.99], [0.02, 1.54, 16.99], [2.65, 1.54, 18.5], [0.0, 0.0, 19.3], [-1.77, 3.07, 31.46], [-0.88, 1.53, 28.99], [-1.77, 3.07, 26.4], [4.42, 1.54, 23.83], [-1.77, 3.08, 21.26], [3.54, 0.0, 31.46], [1.77, 3.07, 28.99], [3.54, 0.01, 26.4], [1.76, 3.06, 23.83], [0.89, 4.6, 21.27], [0.89, 1.53, 31.46], [-0.88, 4.6, 28.99], [0.89, 1.54, 26.4], [-0.88, 4.6, 23.84], [0.88, 1.53, 21.27]], "relaxed_positions_A": [[0.01, 3.06, 6.94], [4.02, 0.75, 8.35], [1.31, 0.74, 8.35], [2.66, 3.1, 8.35], [0.0, 3.07, 10.08], [2.66, 1.53, 10.47], [-2.66, 4.6, 11.06], [1.33, 2.3, 12.67], [-1.33, 2.3, 12.67], [2.66, 0.0, 12.67], [-0.0, 0.0, 14.33], [0.0, 3.07, 14.83], [2.66, 1.54, 15.33], [-1.34, 3.81, 16.97], [1.31, 3.86, 16.98], [0.02, 1.54, 16.98], [2.64, 1.54, 18.48], [0.0, 0.0, 19.29], [-1.78, 3.07, 31.5], [-0.89, 1.53, 29.03], [-1.78, 3.07, 26.44], [4.42, 1.52, 23.81], [-1.79, 3.07, 21.29], [3.53, 0.0, 31.5], [1.76, 3.07, 29.03], [3.54, 0.01, 26.44], [1.77, 3.07, 23.81], [0.89, 4.6, 21.29], [0.88, 1.54, 31.5], [-0.89, 4.6, 29.03], [0.88, 1.54, 26.44], [-0.9, 4.6, 23.81], [0.88, 1.52, 21.29]], "largest_force_eV_per_A": 0.026}, "run_times": ["structure search with the learned potential PET-MAD and D3 (33 atoms): 123 s on 16 vCPUs (Intel Xeon).", "r²SCAN+rVV10 relaxation of a slab in our DFT code, 5 runs (15 to 33 atoms): 32 to 81 s each on 16 vCPUs (AMD EPYC).", "r²SCAN+rVV10 single point of a slab in our DFT code, 5 runs (15 to 33 atoms): 18 to 221 s each on 16 vCPUs (AMD EPYC, Intel Xeon).", "r²SCAN+rVV10 relaxation of a slab in our DFT code, 2 runs (18 atoms): 40 to 82 s each on 16 vCPUs (AMD EPYC).", "r²SCAN+rVV10 single point of a slab in our DFT code, 2 runs (18 atoms): 48 to 58 s each on 16 vCPUs (AMD EPYC)."]}